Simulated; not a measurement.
{"material": "amorphous Nd₀.₉Sc₀.₁O₁.₅ on GaN", "family": "amorphous insulators on GaN and silicon carbide", "design": {"channel": "GaN", "host": "Nd", "guest": "Sc", "share": 0.1, "nitrogen": 0}, "what": "one periodic stack of amorphous Nd₀.₉Sc₀.₁O₁.₅ and GaN(0001), with two interfaces", "formula": "Ga120Nd36Sc4H18N120O69", "method": "Quenched from the melt with the learned potential PET-MAD, and partly relaxed in r²SCAN (our DFT code) with the channel's inner planes held. The barriers use this stack's line-up, HSE06 edges for the channel, and dielectric-dependent PBE0 edges for the vibrating glass. The channel is two mirrored halves, whose backs are capped with hydrogen and face each other across a gap.", "check_against_measurements": {"summary": "Barriers for holes were compared with 18 photoemission values from three groups, mostly of simple oxides on GaN. A change of insulator within one group's values was 0.63 eV off, against 1.03 eV for predicting no change, but among the metal oxides alone it was hardly better than predicting no change. Barriers for electrons failed the same check (1.6 eV off, no better than no change), and oxynitrides, the interface's own dipole and the other properties are unchecked.", "properties": {"barrier for holes": {"bar": "missed, with an error in a change of 0.63 eV, where 0.5 was allowed and predicting no change gives 1.03", "least_change_taken_as_resolved": "0.65 eV"}}, "failed": {"barrier for electrons": "an error in a change of 1.63 eV, against a bar of 0.50 and 1.60 for predicting no change"}}, "known_limit": "Against 12 measured cases on GaN and SiC, ten of this method's conduction edges were within about 0.8 eV, as often high as low. MgO's was about 3 eV too low, and that of an oxide of Al and Ti 1.5 eV too high. So a change in the barrier for electrons between insulators was no better than predicting none. Where our DFT code holds a lanthanide's 4f shell in the core, it uses pslibrary's PAW files with an added f projector. That projector was set by agreement with VASP, so a repeat in VASP isn't wholly independent.", "caveats": ["The learned potential treated Nd as La. DFT has Nd with its 4f shell in the core, so the edges leave out any 4f levels.", "By our own rule, a cell is partly crystallised if its cations' strongest Bragg peak is over half a perfect crystal's. Glassy ones have 0.15 to 0.4 of it, and some lie between.", "The hybrid's gaps of these glasses can miss those of real films by about 2 eV either way. Silica's is 9.9 eV against a measured 8.9 (Afanas'ev and Stesmans, 2000), and MgO's barriers on GaN are 2.3 eV for holes and 0.1 for electrons, against a measured 1.2 and 2.8 (Supardan and colleagues, 2019)."], "quench_ps": 13.8, "partly_crystallised": false, "strongest_bragg_peak_of_the_cations": 0.267, "barriers_ev": {"electrons": 1.552, "holes": 0.444}, "r2scan_gap_at_one_k_point_ev": 1.97, "largest_force_left_ev_angstrom": 0.34, "structure_from_learned_potential": {"lattice_angstrom": [[9.567, 5.524, 0.0], [-9.567, 5.524, 0.0], [0.0, 0.0, 48.929]], "sites_fractional": [["Ga", 0.001, 0.5149, 0.57], ["Ga", 0.1503, 0.8095, 0.5711], ["Ga", 0.0109, 0.997, 0.5789], ["Ga", 0.162, 0.3397, 0.5764], ["Ga", 0.3382, 0.6657, 0.5726], ["Ga", 0.3351, 0.1726, 0.5749], ["Ga", 0.5015, 0.4997, 0.5762], ["Ga", 0.6732, 0.8399, 0.5656], ["Ga", 0.4966, 0.0002, 0.5754], ["Ga", 0.67, 0.3375, 0.5728], ["Ga", 0.8374, 0.6687, 0.5635], ["Ga", 0.8325, 0.1678, 0.5762], ["N", 0.1772, 0.6645, 0.5566], ["N", 0.3223, 0.9917, 0.5628], ["N", 0.1649, 0.1707, 0.5629], ["N", 0.3358, 0.497, 0.5613], ["N", 0.5045, 0.8378, 0.5603], ["N", 0.5023, 0.3362, 0.5606], ["N", 0.6672, 0.668, 0.5601], ["N", 0.8446, 0.0044, 0.562], ["N", 0.6644, 0.1647, 0.5613], ["N", 0.8315, 0.5007, 0.5567], ["N", 0.0016, 0.8369, 0.5584], ["N", 0.9943, 0.3384, 0.5614], ["Ga", 0.1681, 0.6664, 0.5182], ["Ga", 0.3324, 0.9998, 0.5214], ["Ga", 0.1667, 0.1678, 0.522], ["Ga", 0.3328, 0.4984, 0.5212], ["Ga", 0.498, 0.8341, 0.5196], ["Ga", 0.5, 0.3336, 0.5208], ["Ga", 0.6638, 0.6645, 0.5186], ["Ga", 0.8384, 0.0039, 0.5205], ["Ga", 0.6667, 0.166, 0.5211], ["Ga", 0.8328, 0.4973, 0.5177], ["Ga", 0.0029, 0.8373, 0.5187], ["Ga", 0.9998, 0.3335, 0.5211], ["N", 0.0, 0.5, 0.5073], ["N", 0.1667, 0.8333, 0.5073], ["N", 0.0, 0.0, 0.5073], ["N", 0.1667, 0.3333, 0.5073], ["N", 0.3333, 0.6667, 0.5073], ["N", 0.3333, 0.1667, 0.5073], ["N", 0.5, 0.5, 0.5073], ["N", 0.6667, 0.8333, 0.5073], ["N", 0.5, 0.0, 0.5073], ["N", 0.6667, 0.3333, 0.5073], ["N", 0.8333, 0.6667, 0.5073], ["N", 0.8333, 0.1667, 0.5073], ["Ga", 0.0, 0.5, 0.4673], ["Ga", 0.1667, 0.8333, 0.4673], ["Ga", 0.0, 0.0, 0.4673], ["Ga", 0.1667, 0.3333, 0.4673], ["Ga", 0.3333, 0.6667, 0.4673], ["Ga", 0.3333, 0.1667, 0.4673], ["Ga", 0.5, 0.5, 0.4673], ["Ga", 0.6667, 0.8333, 0.4673], ["Ga", 0.5, 0.0, 0.4673], ["Ga", 0.6667, 0.3333, 0.4673], ["Ga", 0.8333, 0.6667, 0.4673], ["Ga", 0.8333, 0.1667, 0.4673], ["N", 0.1667, 0.6667, 0.4542], ["N", 0.3333, 1.0, 0.4542], ["N", 0.1667, 0.1667, 0.4542], ["N", 0.3333, 0.5, 0.4542], ["N", 0.5, 0.8333, 0.4542], ["N", 0.5, 0.3333, 0.4542], ["N", 0.6667, 0.6667, 0.4542], ["N", 0.8333, 1.0, 0.4542], ["N", 0.6667, 0.1667, 0.4542], ["N", 0.8333, 0.5, 0.4542], ["N", 0.0, 0.8333, 0.4542], ["N", 1.0, 0.3333, 0.4542], ["Ga", 0.1667, 0.6667, 0.4142], ["Ga", 0.3333, 1.0, 0.4142], ["Ga", 0.1667, 0.1667, 0.4142], ["Ga", 0.3333, 0.5, 0.4142], ["Ga", 0.5, 0.8333, 0.4142], ["Ga", 0.5, 0.3333, 0.4142], ["Ga", 0.6667, 0.6667, 0.4142], ["Ga", 0.8333, 1.0, 0.4142], ["Ga", 0.6667, 0.1667, 0.4142], ["Ga", 0.8333, 0.5, 0.4142], ["Ga", 0.0, 0.8333, 0.4142], ["Ga", 1.0, 0.3333, 0.4142], ["N", 0.0, 0.5, 0.4011], ["N", 0.1667, 0.8333, 0.4011], ["N", 0.0, 0.0, 0.4011], ["N", 0.1667, 0.3333, 0.4011], ["N", 0.3333, 0.6667, 0.4011], ["N", 0.3333, 0.1667, 0.4011], ["N", 0.5, 0.5, 0.4011], ["N", 0.6667, 0.8333, 0.4011], ["N", 0.5, 0.0, 0.4011], ["N", 0.6667, 0.3333, 0.4011], ["N", 0.8333, 0.6667, 0.4011], ["N", 0.8333, 0.1667, 0.4011], ["Ga", 0.0, 0.5, 0.3611], ["Ga", 0.1667, 0.8333, 0.3611], ["Ga", 0.0, 0.0, 0.3611], ["Ga", 0.1667, 0.3333, 0.3611], ["Ga", 0.3333, 0.6667, 0.3611], ["Ga", 0.3333, 0.1667, 0.3611], ["Ga", 0.5, 0.5, 0.3611], ["Ga", 0.6667, 0.8333, 0.3611], ["Ga", 0.5, 0.0, 0.3611], ["Ga", 0.6667, 0.3333, 0.3611], ["Ga", 0.8333, 0.6667, 0.3611], ["Ga", 0.8333, 0.1667, 0.3611], ["N", 0.1667, 0.6667, 0.348], ["N", 0.3333, 1.0, 0.348], ["N", 0.1667, 0.1667, 0.348], ["N", 0.3333, 0.5, 0.348], ["N", 0.5, 0.8333, 0.348], ["N", 0.5, 0.3333, 0.348], ["N", 0.6667, 0.6667, 0.348], ["N", 0.8333, 1.0, 0.348], ["N", 0.6667, 0.1667, 0.348], ["N", 0.8333, 0.5, 0.348], ["N", 0.0, 0.8333, 0.348], ["N", 1.0, 0.3333, 0.348], ["H", 0.3333, 1.0, 0.3272], ["H", 0.1667, 0.1667, 0.3272], ["H", 0.3333, 0.5, 0.3272], ["H", 0.5, 0.8333, 0.3272], ["H", 0.6667, 0.6667, 0.3272], ["H", 0.6667, 0.1667, 0.3272], ["H", 0.8333, 0.5, 0.3272], ["H", 0.0, 0.8333, 0.3272], ["H", 1.0, 0.3333, 0.3272], ["Ga", 0.9944, 0.4946, 0.9997], ["Ga", 0.1689, 0.8356, 0.9978], ["Ga", 0.9994, 0.998, 0.9981], ["Ga", 0.1665, 0.3331, 0.9981], ["Ga", 0.3497, 0.6688, 0.9997], ["Ga", 0.3299, 0.1629, 0.9993], ["Ga", 0.5012, 0.4968, 0.9979], ["Ga", 0.6688, 0.8371, 0.0107], ["Ga", 0.4959, 0.0003, 0.0019], ["Ga", 0.6616, 0.3267, 0.0004], ["Ga", 0.8381, 0.6696, 0.9998], ["Ga", 0.8293, 0.1619, 0.0024], ["N", 0.1716, 0.6657, 0.0103], ["N", 0.3287, 0.9982, 0.0138], ["N", 0.1635, 0.1653, 0.012], ["N", 0.3356, 0.4965, 0.0125], ["N", 0.5017, 0.8373, 0.0152], ["N", 0.4972, 0.3311, 0.0126], ["N", 0.6665, 0.6662, 0.0126], ["N", 0.8387, 0.0003, 0.0151], ["N", 0.6646, 0.1643, 0.0147], ["N", 0.8294, 0.4986, 0.0127], ["N", 0.0034, 0.8344, 0.0125], ["N", 0.999, 0.3306, 0.0127], ["Ga", 0.1673, 0.6672, 0.0518], ["Ga", 0.3316, 0.9999, 0.0533], ["Ga", 0.1665, 0.1667, 0.0522], ["Ga", 0.3334, 0.4988, 0.0525], ["Ga", 0.4973, 0.8336, 0.055], ["Ga", 0.4991, 0.3325, 0.0527], ["Ga", 0.6663, 0.663, 0.0539], ["Ga", 0.8374, 0.0028, 0.0549], ["Ga", 0.6664, 0.1668, 0.0539], ["Ga", 0.8329, 0.4994, 0.0529], ["Ga", 0.0014, 0.8343, 0.0526], ["Ga", 0.0011, 0.3339, 0.0529], ["N", 0.0, 0.5, 0.0662], ["N", 0.1667, 0.8333, 0.0662], ["N", 0.0, 0.0, 0.0662], ["N", 0.1667, 0.3333, 0.0662], ["N", 0.3333, 0.6667, 0.0662], ["N", 0.3333, 0.1667, 0.0662], ["N", 0.5, 0.5, 0.0662], ["N", 0.6667, 0.8333, 0.0662], ["N", 0.5, 0.0, 0.0662], ["N", 0.6667, 0.3333, 0.0662], ["N", 0.8333, 0.6667, 0.0662], ["N", 0.8333, 0.1667, 0.0662], ["Ga", 0.0, 0.5, 0.1062], ["Ga", 0.1667, 0.8333, 0.1062], ["Ga", 0.0, 0.0, 0.1062], ["Ga", 0.1667, 0.3333, 0.1062], ["Ga", 0.3333, 0.6667, 0.1062], ["Ga", 0.3333, 0.1667, 0.1062], ["Ga", 0.5, 0.5, 0.1062], ["Ga", 0.6667, 0.8333, 0.1062], ["Ga", 0.5, 0.0, 0.1062], ["Ga", 0.6667, 0.3333, 0.1062], ["Ga", 0.8333, 0.6667, 0.1062], ["Ga", 0.8333, 0.1667, 0.1062], ["N", 0.1667, 0.6667, 0.1192], ["N", 0.3333, 1.0, 0.1192], ["N", 0.1667, 0.1667, 0.1192], ["N", 0.3333, 0.5, 0.1192], ["N", 0.5, 0.8333, 0.1192], ["N", 0.5, 0.3333, 0.1192], ["N", 0.6667, 0.6667, 0.1192], ["N", 0.8333, 1.0, 0.1192], ["N", 0.6667, 0.1667, 0.1192], ["N", 0.8333, 0.5, 0.1192], ["N", 0.0, 0.8333, 0.1192], ["N", 1.0, 0.3333, 0.1192], ["Ga", 0.1667, 0.6667, 0.1592], ["Ga", 0.3333, 1.0, 0.1592], ["Ga", 0.1667, 0.1667, 0.1592], ["Ga", 0.3333, 0.5, 0.1592], ["Ga", 0.5, 0.8333, 0.1592], ["Ga", 0.5, 0.3333, 0.1592], ["Ga", 0.6667, 0.6667, 0.1592], ["Ga", 0.8333, 1.0, 0.1592], ["Ga", 0.6667, 0.1667, 0.1592], ["Ga", 0.8333, 0.5, 0.1592], ["Ga", 0.0, 0.8333, 0.1592], ["Ga", 1.0, 0.3333, 0.1592], ["N", 0.0, 0.5, 0.1723], ["N", 0.1667, 0.8333, 0.1723], ["N", 0.0, 0.0, 0.1723], ["N", 0.1667, 0.3333, 0.1723], ["N", 0.3333, 0.6667, 0.1723], ["N", 0.3333, 0.1667, 0.1723], ["N", 0.5, 0.5, 0.1723], ["N", 0.6667, 0.8333, 0.1723], ["N", 0.5, 0.0, 0.1723], ["N", 0.6667, 0.3333, 0.1723], ["N", 0.8333, 0.6667, 0.1723], ["N", 0.8333, 0.1667, 0.1723], ["Ga", 0.0, 0.5, 0.2123], ["Ga", 0.1667, 0.8333, 0.2123], ["Ga", 0.0, 0.0, 0.2123], ["Ga", 0.1667, 0.3333, 0.2123], ["Ga", 0.3333, 0.6667, 0.2123], ["Ga", 0.3333, 0.1667, 0.2123], ["Ga", 0.5, 0.5, 0.2123], ["Ga", 0.6667, 0.8333, 0.2123], ["Ga", 0.5, 0.0, 0.2123], ["Ga", 0.6667, 0.3333, 0.2123], ["Ga", 0.8333, 0.6667, 0.2123], ["Ga", 0.8333, 0.1667, 0.2123], ["N", 0.1667, 0.6667, 0.2254], ["N", 0.3333, 1.0, 0.2254], ["N", 0.1667, 0.1667, 0.2254], ["N", 0.3333, 0.5, 0.2254], ["N", 0.5, 0.8333, 0.2254], ["N", 0.5, 0.3333, 0.2254], ["N", 0.6667, 0.6667, 0.2254], ["N", 0.8333, 1.0, 0.2254], ["N", 0.6667, 0.1667, 0.2254], ["N", 0.8333, 0.5, 0.2254], ["N", 0.0, 0.8333, 0.2254], ["N", 1.0, 0.3333, 0.2254], ["H", 0.3333, 1.0, 0.2463], ["H", 0.1667, 0.1667, 0.2463], ["H", 0.3333, 0.5, 0.2463], ["H", 0.5, 0.8333, 0.2463], ["H", 0.6667, 0.6667, 0.2463], ["H", 0.6667, 0.1667, 0.2463], ["H", 0.8333, 0.5, 0.2463], ["H", 0.0, 0.8333, 0.2463], ["H", 1.0, 0.3333, 0.2463], ["O", 0.839, 0.688, 0.9624], ["Nd", 0.5154, 0.7939, 0.6418], ["O", 0.5311, 0.5076, 0.9601], ["O", 0.7684, 0.6149, 0.8196], ["O", 0.6725, 0.2447, 0.7117], ["O", 0.9484, 0.8292, 0.7744], ["O", 0.4776, 0.9959, 0.965], ["Nd", 0.3761, 0.1121, 0.7106], ["Nd", 0.8928, 0.2423, 0.8141], ["O", 0.394, 0.1252, 0.6649], ["Nd", 0.0099, 0.6497, 0.8013], ["Nd", 0.3947, 0.4221, 0.7597], ["Nd", 0.3118, 0.6101, 0.811], ["O", 0.4144, 0.1911, 0.9072], ["O", 0.2537, 0.7927, 0.7952], ["O", 0.9455, 0.2275, 0.8614], ["O", 0.6859, 0.2432, 0.8115], ["O", 0.2946, 0.7758, 0.6571], ["O", 0.8241, 0.9207, 0.7208], ["O", 0.8212, 0.1388, 0.6132], ["O", 0.1271, 0.0246, 0.7125], ["Nd", 0.949, 0.9295, 0.6777], ["O", 0.5246, 0.8136, 0.7982], ["Nd", 0.9548, 0.051, 0.7607], ["O", 0.9687, 0.9857, 0.9607], ["O", 0.167, 0.335, 0.96], ["O", 0.3827, 0.3277, 0.7125], ["Nd", 0.8429, 0.6375, 0.8677], ["Nd", 0.1187, 0.5705, 0.6334], ["O", 0.5909, 0.9768, 0.8571], ["Nd", 0.2731, 0.9719, 0.6323], ["O", 0.1696, 0.226, 0.6576], ["Sc", 0.9871, 0.222, 0.6397], ["O", 0.2325, 0.8969, 0.9038], ["O", 0.5999, 0.6349, 0.7525], ["O", 0.9606, 0.5423, 0.844], ["O", 0.0768, 0.4547, 0.7109], ["Nd", 0.8261, 0.9907, 0.8678], ["Nd", 0.7011, 0.7449, 0.793], ["Nd", 0.3971, 0.8174, 0.8853], ["Nd", 0.6102, 0.1967, 0.8802], ["O", 0.728, 0.7704, 0.6607], ["O", 0.7274, 0.3861, 0.6078], ["O", 0.9258, 0.3538, 0.6538], ["O", 0.3365, 0.6816, 0.6092], ["O", 0.7578, 0.6719, 0.9121], ["O", 0.5272, 0.0568, 0.7643], ["Sc", 0.0662, 0.43, 0.7549], ["Nd", 0.63, 0.6697, 0.7057], ["O", 0.8516, 0.6731, 0.7059], ["O", 0.1744, 0.8433, 0.959], ["Nd", 0.7952, 0.4829, 0.9354], ["O", 0.7947, 0.11, 0.9662], ["O", 0.7864, 0.2681, 0.9152], ["O", 0.2719, 0.5912, 0.9053], ["Nd", 0.9672, 0.1726, 0.9338], ["Sc", 0.3553, 0.0207, 0.9369], ["Nd", 0.0287, 0.782, 0.7358], ["Nd", 0.0676, 0.4846, 0.8759], ["O", 0.2652, 0.8513, 0.7235], ["O", 0.9743, 0.6377, 0.6575], ["O", 0.3992, 0.5735, 0.6737], ["O", 0.4049, 0.6884, 0.9634], ["Nd", 0.8589, 0.4659, 0.6915], ["O", 0.9185, 0.1165, 0.6785], ["O", 0.9875, 0.6005, 0.9049], ["Nd", 0.0045, 0.8562, 0.9277], ["O", 0.6525, 0.2959, 0.9631], ["O", 0.8582, 0.0179, 0.805], ["O", 0.9522, 0.5421, 0.7563], ["O", 0.6638, 0.4292, 0.6615], ["O", 0.4865, 0.9996, 0.613], ["Nd", 0.6657, 0.7449, 0.9444], ["O", 0.1325, 0.3643, 0.6126], ["O", 0.0305, 0.6576, 0.5983], ["O", 0.134, 0.1464, 0.9089], ["Nd", 0.66, 0.2056, 0.6394], ["O", 0.2816, 0.5735, 0.7559], ["Nd", 0.5622, 0.3802, 0.8231], ["O", 0.4142, 0.1278, 0.8444], ["Nd", 0.7131, 0.0484, 0.7048], ["O", 0.0377, 0.9521, 0.6136], ["O", 0.9796, 0.4886, 0.9622], ["O", 0.878, 0.23, 0.7622], ["Nd", 0.3488, 0.3287, 0.9335], ["O", 0.1398, 0.2741, 0.7511], ["Nd", 0.4862, 0.0051, 0.8138], ["Nd", 0.7829, 0.6049, 0.6318], ["O", 0.9768, 0.8952, 0.8706], ["O", 0.2637, 0.6702, 0.8521], ["Nd", 0.4053, 0.3585, 0.6473], ["O", 0.5393, 0.5317, 0.6128], ["O", 0.5142, 0.3185, 0.7764], ["O", 0.5179, 0.0166, 0.9141], ["O", 0.6512, 0.4155, 0.869], ["Nd", 0.2837, 0.6723, 0.6982], ["Nd", 0.1548, 0.2845, 0.7017], ["Nd", 0.1942, 0.6393, 0.9443], ["O", 0.3199, 0.1525, 0.9615], ["Nd", 0.42, 0.8237, 0.7557], ["O", 0.3633, 0.1901, 0.6119], ["Nd", 0.2231, 0.0634, 0.8753], ["Nd", 0.6934, 0.2883, 0.7598], ["O", 0.5217, 0.8127, 0.7128], ["Sc", 0.6564, 0.1333, 0.9452], ["O", 0.4584, 0.512, 0.8074], ["O", 0.074, 0.456, 0.7982], ["O", 0.6163, 0.0056, 0.6639], ["O", 0.7871, 0.9506, 0.913]]}, "structure_after_r2scan": {"lattice_angstrom": [[9.567, 5.524, 0.0], [-9.567, 5.524, 0.0], [0.0, 0.0, 48.929]], "sites_fractional": [["Ga", 0.9974, 0.5149, 0.571], ["Ga", 0.1372, 0.8206, 0.576], ["Ga", 0.0161, 0.997, 0.5756], ["Ga", 0.16, 0.3465, 0.5772], ["Ga", 0.3331, 0.6728, 0.5744], ["Ga", 0.3329, 0.1767, 0.5765], ["Ga", 0.4972, 0.5013, 0.5785], ["Ga", 0.6716, 0.8409, 0.5667], ["Ga", 0.4975, 0.0052, 0.5746], ["Ga", 0.665, 0.3339, 0.5734], ["Ga", 0.8329, 0.6636, 0.5646], ["Ga", 0.8344, 0.1719, 0.5772], ["N", 0.1715, 0.6744, 0.5589], ["N", 0.3227, 0.9985, 0.5631], ["N", 0.1651, 0.1768, 0.5628], ["N", 0.3346, 0.5041, 0.5624], ["N", 0.5038, 0.84, 0.5606], ["N", 0.4995, 0.3389, 0.5614], ["N", 0.664, 0.6674, 0.5612], ["N", 0.8448, 0.0054, 0.5629], ["N", 0.667, 0.1668, 0.5609], ["N", 0.8258, 0.4961, 0.557], ["N", 0.9918, 0.8317, 0.5568], ["N", 0.9935, 0.3406, 0.5611], ["Ga", 0.1679, 0.6684, 0.5202], ["Ga", 0.3307, 0.9996, 0.5223], ["Ga", 0.1675, 0.1696, 0.5221], ["Ga", 0.3329, 0.4997, 0.5221], ["Ga", 0.4977, 0.8343, 0.5201], ["Ga", 0.4994, 0.3338, 0.5216], ["Ga", 0.6636, 0.6645, 0.5194], ["Ga", 0.8384, 0.0042, 0.521], ["Ga", 0.6672, 0.1666, 0.5212], ["Ga", 0.8324, 0.497, 0.5182], ["Ga", 0.002, 0.8353, 0.5182], ["Ga", 0.9995, 0.334, 0.5213], ["N", 0.0, 0.5, 0.5073], ["N", 0.1667, 0.8333, 0.5073], ["N", 0.0, 0.0, 0.5073], ["N", 0.1667, 0.3333, 0.5073], ["N", 0.3333, 0.6667, 0.5073], ["N", 0.3333, 0.1667, 0.5073], ["N", 0.5, 0.5, 0.5073], ["N", 0.6667, 0.8333, 0.5073], ["N", 0.5, 0.0, 0.5073], ["N", 0.6667, 0.3333, 0.5073], ["N", 0.8333, 0.6667, 0.5073], ["N", 0.8333, 0.1667, 0.5073], ["Ga", 0.0, 0.5, 0.4673], ["Ga", 0.1667, 0.8333, 0.4673], ["Ga", 0.0, 0.0, 0.4673], ["Ga", 0.1667, 0.3333, 0.4673], ["Ga", 0.3333, 0.6667, 0.4673], ["Ga", 0.3333, 0.1667, 0.4673], ["Ga", 0.5, 0.5, 0.4673], ["Ga", 0.6667, 0.8333, 0.4673], ["Ga", 0.5, 0.0, 0.4673], ["Ga", 0.6667, 0.3333, 0.4673], ["Ga", 0.8333, 0.6667, 0.4673], ["Ga", 0.8333, 0.1667, 0.4673], ["N", 0.1667, 0.6667, 0.4542], ["N", 0.3333, 1.0, 0.4542], ["N", 0.1667, 0.1667, 0.4542], ["N", 0.3333, 0.5, 0.4542], ["N", 0.5, 0.8333, 0.4542], ["N", 0.5, 0.3333, 0.4542], ["N", 0.6667, 0.6667, 0.4542], ["N", 0.8333, 1.0, 0.4542], ["N", 0.6667, 0.1667, 0.4542], ["N", 0.8333, 0.5, 0.4542], ["N", 0.0, 0.8333, 0.4542], ["N", 1.0, 0.3333, 0.4542], ["Ga", 0.1667, 0.6667, 0.4142], ["Ga", 0.3333, 1.0, 0.4142], ["Ga", 0.1667, 0.1667, 0.4142], ["Ga", 0.3333, 0.5, 0.4142], ["Ga", 0.5, 0.8333, 0.4142], ["Ga", 0.5, 0.3333, 0.4142], ["Ga", 0.6667, 0.6667, 0.4142], ["Ga", 0.8333, 1.0, 0.4142], ["Ga", 0.6667, 0.1667, 0.4142], ["Ga", 0.8333, 0.5, 0.4142], ["Ga", 0.0, 0.8333, 0.4142], ["Ga", 1.0, 0.3333, 0.4142], ["N", 0.0, 0.5, 0.4011], ["N", 0.1667, 0.8333, 0.4011], ["N", 0.0, 0.0, 0.4011], ["N", 0.1667, 0.3333, 0.4011], ["N", 0.3333, 0.6667, 0.4011], ["N", 0.3333, 0.1667, 0.4011], ["N", 0.5, 0.5, 0.4011], ["N", 0.6667, 0.8333, 0.4011], ["N", 0.5, 0.0, 0.4011], ["N", 0.6667, 0.3333, 0.4011], ["N", 0.8333, 0.6667, 0.4011], ["N", 0.8333, 0.1667, 0.4011], ["Ga", 0.0, 0.5, 0.3611], ["Ga", 0.1667, 0.8333, 0.3611], ["Ga", 0.0, 0.0, 0.3611], ["Ga", 0.1667, 0.3333, 0.3611], ["Ga", 0.3333, 0.6667, 0.3611], ["Ga", 0.3333, 0.1667, 0.3611], ["Ga", 0.5, 0.5, 0.3611], ["Ga", 0.6667, 0.8333, 0.3611], ["Ga", 0.5, 0.0, 0.3611], ["Ga", 0.6667, 0.3333, 0.3611], ["Ga", 0.8333, 0.6667, 0.3611], ["Ga", 0.8333, 0.1667, 0.3611], ["N", 0.1667, 0.6667, 0.348], ["N", 0.3333, 1.0, 0.348], ["N", 0.1667, 0.1667, 0.348], ["N", 0.3333, 0.5, 0.348], ["N", 0.5, 0.8333, 0.348], ["N", 0.5, 0.3333, 0.348], ["N", 0.6667, 0.6667, 0.348], ["N", 0.8333, 1.0, 0.348], ["N", 0.6667, 0.1667, 0.348], ["N", 0.8333, 0.5, 0.348], ["N", 0.0, 0.8333, 0.348], ["N", 1.0, 0.3333, 0.348], ["H", 0.3333, 1.0, 0.3272], ["H", 0.1667, 0.1667, 0.3272], ["H", 0.3333, 0.5, 0.3272], ["H", 0.5, 0.8333, 0.3272], ["H", 0.6667, 0.6667, 0.3272], ["H", 0.6667, 0.1667, 0.3272], ["H", 0.8333, 0.5, 0.3272], ["H", 0.0, 0.8333, 0.3272], ["H", 1.0, 0.3333, 0.3272], ["Ga", 0.9983, 0.4993, 0.999], ["Ga", 0.1683, 0.8379, 0.9976], ["Ga", 0.0004, 0.9994, 0.9978], ["Ga", 0.1651, 0.3316, 0.9971], ["Ga", 0.3437, 0.6681, 0.9993], ["Ga", 0.3317, 0.1645, 0.9999], ["Ga", 0.4981, 0.4972, 0.9973], ["Ga", 0.6677, 0.8377, 0.0086], ["Ga", 0.4956, 0.0009, 0.002], ["Ga", 0.6636, 0.3298, 0.9998], ["Ga", 0.8366, 0.6708, 0.9984], ["Ga", 0.8298, 0.1631, 0.0018], ["N", 0.1708, 0.6689, 0.0111], ["N", 0.3287, 0.9992, 0.014], ["N", 0.1646, 0.1663, 0.0122], ["N", 0.333, 0.4961, 0.0122], ["N", 0.5009, 0.8367, 0.0149], ["N", 0.499, 0.3337, 0.0125], ["N", 0.6652, 0.6664, 0.012], ["N", 0.8379, 0.0005, 0.0147], ["N", 0.6653, 0.1661, 0.0144], ["N", 0.8315, 0.5014, 0.0122], ["N", 0.0016, 0.8343, 0.0123], ["N", 0.9995, 0.3327, 0.0121], ["Ga", 0.1672, 0.6677, 0.0517], ["Ga", 0.3315, 0.9997, 0.0532], ["Ga", 0.1664, 0.167, 0.052], ["Ga", 0.3328, 0.4984, 0.0521], ["Ga", 0.4978, 0.8336, 0.0544], ["Ga", 0.4996, 0.3331, 0.0524], ["Ga", 0.6663, 0.6637, 0.0532], ["Ga", 0.8367, 0.0022, 0.0543], ["Ga", 0.6665, 0.1671, 0.0535], ["Ga", 0.8332, 0.5, 0.0523], ["Ga", 0.001, 0.834, 0.0521], ["Ga", 0.0013, 0.3342, 0.0523], ["N", 0.0, 0.5, 0.0662], ["N", 0.1667, 0.8333, 0.0662], ["N", 0.0, 0.0, 0.0662], ["N", 0.1667, 0.3333, 0.0662], ["N", 0.3333, 0.6667, 0.0662], ["N", 0.3333, 0.1667, 0.0662], ["N", 0.5, 0.5, 0.0662], ["N", 0.6667, 0.8333, 0.0662], ["N", 0.5, 0.0, 0.0662], ["N", 0.6667, 0.3333, 0.0662], ["N", 0.8333, 0.6667, 0.0662], ["N", 0.8333, 0.1667, 0.0662], ["Ga", 0.0, 0.5, 0.1062], ["Ga", 0.1667, 0.8333, 0.1062], ["Ga", 0.0, 0.0, 0.1062], ["Ga", 0.1667, 0.3333, 0.1062], ["Ga", 0.3333, 0.6667, 0.1062], ["Ga", 0.3333, 0.1667, 0.1062], ["Ga", 0.5, 0.5, 0.1062], ["Ga", 0.6667, 0.8333, 0.1062], ["Ga", 0.5, 0.0, 0.1062], ["Ga", 0.6667, 0.3333, 0.1062], ["Ga", 0.8333, 0.6667, 0.1062], ["Ga", 0.8333, 0.1667, 0.1062], ["N", 0.1667, 0.6667, 0.1192], ["N", 0.3333, 1.0, 0.1192], ["N", 0.1667, 0.1667, 0.1192], ["N", 0.3333, 0.5, 0.1192], ["N", 0.5, 0.8333, 0.1192], ["N", 0.5, 0.3333, 0.1192], ["N", 0.6667, 0.6667, 0.1192], ["N", 0.8333, 1.0, 0.1192], ["N", 0.6667, 0.1667, 0.1192], ["N", 0.8333, 0.5, 0.1192], ["N", 0.0, 0.8333, 0.1192], ["N", 1.0, 0.3333, 0.1192], ["Ga", 0.1667, 0.6667, 0.1592], ["Ga", 0.3333, 1.0, 0.1592], ["Ga", 0.1667, 0.1667, 0.1592], ["Ga", 0.3333, 0.5, 0.1592], ["Ga", 0.5, 0.8333, 0.1592], ["Ga", 0.5, 0.3333, 0.1592], ["Ga", 0.6667, 0.6667, 0.1592], ["Ga", 0.8333, 1.0, 0.1592], ["Ga", 0.6667, 0.1667, 0.1592], ["Ga", 0.8333, 0.5, 0.1592], ["Ga", 0.0, 0.8333, 0.1592], ["Ga", 1.0, 0.3333, 0.1592], ["N", 0.0, 0.5, 0.1723], ["N", 0.1667, 0.8333, 0.1723], ["N", 0.0, 0.0, 0.1723], ["N", 0.1667, 0.3333, 0.1723], ["N", 0.3333, 0.6667, 0.1723], ["N", 0.3333, 0.1667, 0.1723], ["N", 0.5, 0.5, 0.1723], ["N", 0.6667, 0.8333, 0.1723], ["N", 0.5, 0.0, 0.1723], ["N", 0.6667, 0.3333, 0.1723], ["N", 0.8333, 0.6667, 0.1723], ["N", 0.8333, 0.1667, 0.1723], ["Ga", 0.0, 0.5, 0.2123], ["Ga", 0.1667, 0.8333, 0.2123], ["Ga", 0.0, 0.0, 0.2123], ["Ga", 0.1667, 0.3333, 0.2123], ["Ga", 0.3333, 0.6667, 0.2123], ["Ga", 0.3333, 0.1667, 0.2123], ["Ga", 0.5, 0.5, 0.2123], ["Ga", 0.6667, 0.8333, 0.2123], ["Ga", 0.5, 0.0, 0.2123], ["Ga", 0.6667, 0.3333, 0.2123], ["Ga", 0.8333, 0.6667, 0.2123], ["Ga", 0.8333, 0.1667, 0.2123], ["N", 0.1667, 0.6667, 0.2254], ["N", 0.3333, 1.0, 0.2254], ["N", 0.1667, 0.1667, 0.2254], ["N", 0.3333, 0.5, 0.2254], ["N", 0.5, 0.8333, 0.2254], ["N", 0.5, 0.3333, 0.2254], ["N", 0.6667, 0.6667, 0.2254], ["N", 0.8333, 1.0, 0.2254], ["N", 0.6667, 0.1667, 0.2254], ["N", 0.8333, 0.5, 0.2254], ["N", 0.0, 0.8333, 0.2254], ["N", 1.0, 0.3333, 0.2254], ["H", 0.3333, 1.0, 0.2463], ["H", 0.1667, 0.1667, 0.2463], ["H", 0.3333, 0.5, 0.2463], ["H", 0.5, 0.8333, 0.2463], ["H", 0.6667, 0.6667, 0.2463], ["H", 0.6667, 0.1667, 0.2463], ["H", 0.8333, 0.5, 0.2463], ["H", 0.0, 0.8333, 0.2463], ["H", 1.0, 0.3333, 0.2463], ["O", 0.83, 0.6841, 0.9609], ["Nd", 0.5095, 0.7578, 0.6454], ["O", 0.5139, 0.5002, 0.9594], ["O", 0.784, 0.5978, 0.8182], ["O", 0.7008, 0.235, 0.7122], ["O", 0.9538, 0.8418, 0.776], ["O", 0.4794, 0.0017, 0.9654], ["Nd", 0.3795, 0.0904, 0.709], ["Nd", 0.9163, 0.2793, 0.8195], ["O", 0.4165, 0.1341, 0.6643], ["Nd", 0.0484, 0.6494, 0.8024], ["Nd", 0.3998, 0.3916, 0.7585], ["Nd", 0.3426, 0.6052, 0.8092], ["O", 0.4172, 0.1879, 0.9066], ["O", 0.2886, 0.7949, 0.7961], ["O", 0.9755, 0.2439, 0.8654], ["O", 0.6937, 0.2358, 0.8137], ["O", 0.2903, 0.7232, 0.6633], ["O", 0.8471, 0.9339, 0.7236], ["O", 0.8344, 0.1554, 0.6143], ["O", 0.1407, 0.999, 0.7063], ["Nd", 0.9496, 0.8794, 0.6766], ["O", 0.5559, 0.8002, 0.797], ["Nd", 0.9459, 0.056, 0.7695], ["O", 0.9746, 0.9897, 0.9609], ["O", 0.1593, 0.3181, 0.9592], ["O", 0.3657, 0.29, 0.7135], ["Nd", 0.8552, 0.6206, 0.8666], ["Nd", 0.1149, 0.5787, 0.6346], ["O", 0.6264, 0.9771, 0.8584], ["Nd", 0.2998, 0.9871, 0.6306], ["O", 0.1936, 0.2991, 0.6621], ["Sc", 0.0014, 0.2402, 0.6427], ["O", 0.2294, 0.8888, 0.9045], ["O", 0.6102, 0.5927, 0.7505], ["O", 0.9691, 0.5169, 0.8424], ["O", 0.0837, 0.4229, 0.7136], ["Nd", 0.8558, 0.0037, 0.8645], ["Nd", 0.7038, 0.707, 0.7894], ["Nd", 0.4016, 0.8345, 0.8811], ["Nd", 0.6146, 0.1892, 0.8805], ["O", 0.731, 0.7492, 0.6589], ["O", 0.7055, 0.3705, 0.6092], ["O", 0.9279, 0.3637, 0.6565], ["O", 0.334, 0.7056, 0.6105], ["O", 0.76, 0.6445, 0.9092], ["O", 0.57, 0.0415, 0.7669], ["Sc", 0.0853, 0.4257, 0.7566], ["Nd", 0.6502, 0.6814, 0.7083], ["O", 0.8711, 0.6824, 0.7078], ["O", 0.174, 0.8509, 0.9591], ["Nd", 0.8139, 0.4833, 0.9343], ["O", 0.7979, 0.1144, 0.9657], ["O", 0.7869, 0.2648, 0.9153], ["O", 0.2976, 0.6263, 0.9041], ["Nd", 0.9627, 0.1573, 0.933], ["Sc", 0.3562, 0.0207, 0.9367], ["Nd", 0.0433, 0.7913, 0.7385], ["Nd", 0.0981, 0.4932, 0.8759], ["O", 0.2768, 0.8492, 0.727], ["O", 0.9748, 0.6618, 0.6581], ["O", 0.4486, 0.5779, 0.6786], ["O", 0.3881, 0.6869, 0.9633], ["Nd", 0.8663, 0.4686, 0.6926], ["O", 0.9331, 0.0873, 0.6738], ["O", 0.9964, 0.59, 0.9022], ["Nd", 0.9988, 0.866, 0.9249], ["O", 0.6634, 0.3057, 0.9628], ["O", 0.8901, 0.0553, 0.8151], ["O", 0.9923, 0.5642, 0.7574], ["O", 0.6772, 0.4199, 0.6649], ["O", 0.5006, 0.0284, 0.6116], ["Nd", 0.6598, 0.718, 0.9391], ["O", 0.1274, 0.3819, 0.6123], ["O", 0.0029, 0.6385, 0.5998], ["O", 0.1324, 0.1205, 0.9104], ["Nd", 0.6707, 0.2012, 0.6415], ["O", 0.3047, 0.5642, 0.7554], ["Nd", 0.5903, 0.3781, 0.8208], ["O", 0.4156, 0.0602, 0.8496], ["Nd", 0.7265, 0.0354, 0.7017], ["O", 0.0887, 0.9349, 0.6054], ["O", 0.996, 0.5069, 0.9615], ["O", 0.8985, 0.2448, 0.7694], ["Nd", 0.3397, 0.3124, 0.9341], ["O", 0.1438, 0.2508, 0.7554], ["Nd", 0.5278, 0.9917, 0.8153], ["Nd", 0.7742, 0.5837, 0.6325], ["O", 0.9864, 0.8805, 0.87], ["O", 0.282, 0.6603, 0.8491], ["Nd", 0.4157, 0.3592, 0.6525], ["O", 0.5316, 0.5358, 0.6154], ["O", 0.5218, 0.293, 0.7752], ["O", 0.5182, 0.0122, 0.9142], ["O", 0.6562, 0.4037, 0.8663], ["Nd", 0.2969, 0.6265, 0.7025], ["Nd", 0.1279, 0.2189, 0.7055], ["Nd", 0.2009, 0.6658, 0.9414], ["O", 0.3297, 0.1555, 0.9624], ["Nd", 0.425, 0.8209, 0.756], ["O", 0.3487, 0.1994, 0.6138], ["Nd", 0.2308, 0.0488, 0.8755], ["Nd", 0.7026, 0.2653, 0.7601], ["O", 0.5377, 0.8119, 0.7153], ["Sc", 0.6577, 0.1367, 0.9453], ["O", 0.4759, 0.496, 0.8052], ["O", 0.1053, 0.4698, 0.799], ["O", 0.616, 0.9842, 0.6623], ["O", 0.8146, 0.934, 0.9129]]}, "definitions": "The barrier for holes is the channel's valence edge less the insulator's, and that for electrons is the insulator's conduction edge less the channel's. By our own rule, the glass's valence edge passes over one filled level for every 20 anions, which in oxides usually puts it 0.2 to 0.7 eV under the highest, and with nitrogen can put it further. Its conduction edge passes over up to as many empty levels that are spread over fewer than ten atoms.", "run_times": ["r²SCAN and HSE06 on the channel's crystal in our DFT code (4 atoms): 11 s on 16 vCPUs (Intel Xeon).", "melt, quench and vibrations of the glass with PET-MAD, 6 runs (95 atoms): 1,651 to 2,562 s each on 4 vCPUs (AMD EPYC).", "r²SCAN relaxation of the glass in our DFT code, 6 runs (95 atoms): 391 to 532 s each on 16 vCPUs (AMD EPYC, Intel Xeon).", "levels of the glass in our DFT code, once with HSE06 and twice with dielectric-dependent PBE0, 6 runs (95 atoms): 216 to 703 s each on 16 vCPUs (AMD EPYC, Intel Xeon).", "melt and quench of the insulator on the channel with PET-MAD, 10 runs (277 atoms): 896 to 1,455 s each on 16 vCPUs (AMD EPYC, Intel Xeon).", "r²SCAN relaxation of the stack in our DFT code, 10 runs (367 atoms): 586 to 1,243 s each on 16 vCPUs (AMD EPYC, Intel Xeon)."]}